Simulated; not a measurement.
{"material": "amorphous ZnSnO₃", "defect": "electrons trapped by the film itself, singly and as a closed-shell pair", "method": "These results are calculated by density functional theory, in the hybrid HSE06 unless a key names another functional. The film is modelled by 6 periodic cells, with no surface, which were chosen from 8 for a low energy and a wide gap. First the learned potential PET-MAD-S 1.6 quenched them from the melt at about 60 K/ps, with springs to keep hot anions from pairing. r²SCAN then aged each by keeping whichever of over 100 local disturbances lowered it, and r²SCAN+rVV10 relaxed it to zero stress. Plain r²SCAN then relaxed its atoms once more. Each site is one cell, with the deepest trap that was found in it at each charge. A pair can lie elsewhere than a single carrier, or switch several bonds, so U needn't be one trap's. Our plane-wave PAW DFT code relaxed each charge at fixed volume and spin, first in r²SCAN (500 eV) from distorted starts and from the neighbouring charges' structures, and then in HSE06 (450 eV) from the best of those, at the k-point (¼, ¼, ¼), with Γ too for the band edges. Spin–orbit coupling and zero-point motion are left out. Charged cells have Kumagai and Oba's correction, and vertical levels that of Gake et al., both in our own code, with the film's dielectric constants from perturbation theory in r²SCAN, at Γ in one to three of its cells.", "known_error": "In our tests, mostly on vacancies, H and main-group guests in oxides and nitrides, a site's thermodynamic level in HSE06 moved by 0.05 eV in VASP at the same structures (root mean square), by 0.2 in a cell four times as large, and by 0.2 with 60% more starts, which moved a mean of six sites by 0.1. Most hardly moved, and a few by 1 eV or more. Those starts moved HSE06's vertical levels by 0.4 eV, and formation energies in both HSE06 and r²SCAN by 0.2, apart from two sites in Si₃N₄. Where we compared them, HSE06's gaps of such cells lay from about 1.5 eV under measured ones (SiO₂ and AlN) to about 1 over (Nb₂O₅), so whether a level near an edge is in a real film's gap isn't settled.", "check_against_measurements": "In HSE06, eleven vertical levels in amorphous oxides were 0.9 eV from measured absorption, photoemission and detrapping energies (root mean square), which misses our bar of 0.6, though an absorption also has the attraction that these leave out. The error in a change was 1.2 eV, against 2.1 for predicting none. HSE06's thermodynamic levels in two silicate glasses failed against redox potentials in melts: under 80% of pairs were in order, and changes were worse than predicting none. A melt compensates each charge and these cells don't, and the errors follow the defect's charge, by about 1 eV for each unit.", "definitions": "A level is the Fermi level at which two relaxed charges are equal in energy, whatever barrier lies between them. A vertical level keeps the atoms of its first charge, and has no attraction between electron and hole. Each method's edges are its own highest filled and lowest empty levels of the same cell with nothing added. They can be tail states, and they and the film's own traps can lie on the miscoordinated atoms that a fast quench leaves. U is the level at which a charge gains an electron less that at which it loses one. A carrier counts as spread if under about half of it lies in a sphere of 15 atoms' volume. So small a cell can't hold a shallow, hydrogen-like state. A state with no unpaired electron is spin-restricted. Each method has its own state of each charge, which is the lowest that it found, except that one with a spread carrier has to be 0.7 eV lower to count. Charges that weren't tried can be lower, as the film itself can trap further carriers. A bond is any contact within 0.45 Å of the covalent radii's sum that no third atom bridges at over 80°. An atom's spin or share is that in its Voronoi cell.", "charges_tried": ["0", "−1", "−2"], "site": "2 of 6", "the_host_cells_atoms_by_number_of_bonds_in_r2scan": {"O": {"3": 45, "4": 18}, "Sn": {"5": 6, "6": 15}, "Zn": {"3": 1, "4": 16, "5": 4}}, "structure_before_relaxing_made_from_the_r2scan_host": {"lattice_angstrom": [[10.832, 0.157, 0.045], [0.161, 10.828, 0.126], [0.05, 0.124, 10.786]], "positions_angstrom": {"O1": [7.28, -0.57, 0.47], "O2": [10.28, 3.53, 4.04], "O3": [2.62, 6.85, 2.33], "O4": [10.74, 2.54, 8.62], "O5": [5.34, 1.03, 0.39], "O6": [4.28, 2.23, 5.21], "O7": [0.46, 10.65, 7.97], "O8": [9.92, 6.3, 5.51], "O9": [4.39, 8.04, 4.31], "O10": [1.92, 6.47, 4.87], "O11": [2.83, 9.47, 8.55], "O12": [0.17, 2.83, 1.3], "O13": [7.66, 4.17, 1.11], "O14": [9.12, 6.74, 0.62], "O15": [7.57, 5.59, 3.53], "O16": [1.75, 1.35, 4.8], "O17": [0.41, 8.41, 3.28], "O18": [4.75, 5.29, 4.32], "O19": [4.87, 3.87, 10.19], "O20": [6.71, 4.65, 6.32], "O21": [9.94, 0.94, 10.78], "O22": [2.7, 4.18, 1.03], "O23": [7.06, 5.13, 9.09], "O24": [1.08, 6.51, 10.76], "O25": [10.76, 5.83, 2.49], "O26": [5.93, 1.9, 8.03], "O27": [9.7, 0.95, 5.51], "O28": [4.84, 3.27, 2.33], "O29": [9.82, 4.44, -0.44], "O30": [8.26, 7.7, 7.91], "O31": [2.02, 3.95, 3.64], "O32": [3.64, 6.99, 9.78], "O33": [3.99, 10.4, 5.9], "O34": [1.18, 4.23, 6.24], "O35": [2.93, 9.92, 3.08], "O36": [1.48, 7.09, 7.54], "O37": [-1.18, 8.91, 6.09], "O38": [4.21, 9.32, 0.66], "O39": [2.71, 1.56, 2.23], "O40": [9.89, 5.79, 8.17], "O41": [9.67, 9.1, 1.05], "O42": [6.54, 8.41, 2.37], "O43": [10.62, 8.41, 9.11], "O44": [4.95, 7.73, 7.36], "O45": [5.39, 0.21, 3.29], "O46": [6.78, 7.31, 10.35], "O47": [8.55, 10.86, 8.56], "O48": [5.07, 6.04, 1.7], "O49": [1.81, 4.07, 9.32], "O50": [3.94, 4.8, 7.3], "O51": [1.45, 9.39, 5.44], "O52": [8.63, 10.2, 3.62], "O53": [1.51, 9.02, 11.17], "O54": [6.7, 10.35, 6.12], "O55": [0.16, 11.2, 2.95], "O56": [2.75, 1.19, 10.45], "O57": [2.77, 1.43, 7.46], "O58": [6.71, 7.42, 5.26], "O59": [8.24, 1.8, 1.86], "O60": [7.07, 2.43, 4.32], "O61": [7.81, 2.42, 9.65], "O62": [5.51, -0.72, 8.87], "O63": [8.64, 2.92, 6.92], "Sn64": [5.4, 8.87, 5.83], "Sn65": [10.45, 10.08, 4.61], "Sn66": [9.1, 2.76, 0.29], "Sn67": [3.53, 0.73, 3.95], "Sn68": [3.55, 4.93, 2.71], "Sn69": [5.7, 10.12, 1.67], "Sn70": [0.89, 2.21, 3.1], "Sn71": [9.3, 10.88, 1.84], "Sn72": [7.09, 3.52, 8.0], "Sn73": [5.95, 6.79, 3.45], "Sn74": [2.37, 8.17, 3.92], "Sn75": [1.81, 7.9, 9.37], "Sn76": [9.7, 1.3, 7.5], "Sn77": [2.15, 10.49, 6.96], "Sn78": [0.85, 4.44, 0.28], "Sn79": [6.75, 0.69, 9.56], "Sn80": [0.47, 5.12, 4.43], "Sn81": [0.2, 7.51, 1.44], "Sn82": [3.96, 2.6, 11.47], "Sn83": [10.29, 7.51, 7.21], "Sn84": [8.54, 6.44, 9.51], "Zn85": [8.84, 2.72, 4.95], "Zn86": [5.46, 8.07, 9.18], "Zn87": [2.52, 2.88, 5.98], "Zn88": [5.37, 5.97, 6.77], "Zn89": [6.1, 5.05, 0.19], "Zn90": [3.61, 4.97, 9.21], "Zn91": [3.83, 7.4, 0.88], "Zn92": [5.63, 3.63, 4.93], "Zn93": [4.76, 1.12, 6.81], "Zn94": [10.32, 10.14, 9.84], "Zn95": [1.72, 2.03, 9.06], "Zn96": [7.82, 8.21, 0.88], "Zn97": [8.82, 5.42, 2.09], "Zn98": [2.51, 5.79, 6.59], "Zn99": [2.32, 10.43, 1.28], "Zn100": [7.88, -1.35, 7.1], "Zn101": [8.05, 5.95, 5.42], "Zn102": [3.93, 10.55, 9.74], "Zn103": [11.06, 4.34, 8.01], "Zn104": [6.79, 3.03, 2.44], "Zn105": [7.26, 11.3, 4.49]}}, "gap_in_hse06_ev": 2.52, "gap_in_r2scan_ev": 1.28, "levels": [{"charges": "0/−1", "above_valence_edge_in_hse06_ev": null, "below_conduction_edge_in_hse06_ev": null, "notes_on_hse06": ["Here there is no value, as a carrier is spread over the cell at charge −1."]}, {"charges": "−1/−2", "above_valence_edge_in_hse06_ev": null, "below_conduction_edge_in_hse06_ev": null, "notes_on_hse06": ["Here there is no value, as a carrier is spread over the cell at charge −1 and −2."]}, {"charges": "0/−2", "above_valence_edge_in_hse06_ev": null, "below_conduction_edge_in_hse06_ev": null, "notes_on_hse06": ["Here there is no value, as a carrier is spread over the cell at charge −2."]}], "states_in_hse06": [{"charge": "0", "unpaired_electrons": 0, "lowest_of_the_charges_tried_at_fermi_levels": "throughout the gap", "unpaired_electrons_tried_in_either_method": [0], "starts": {"HSE06": 1, "r²SCAN": 1}, "largest_force_ev_per_angstrom": 0.022}, {"charge": "−1", "unpaired_electrons": 1, "carriers": "some spread over the cell", "atoms_with_most_spin": [{"atom": "Sn69", "spin": 0.02, "bonds": "O at 1.97, O at 1.97, O at 2.02, O at 2.04, O at 2.10 Å"}], "unpaired_electrons_tried_in_either_method": [1], "starts": {"HSE06": 6, "r²SCAN": 8}, "largest_force_ev_per_angstrom": 0.016}, {"charge": "−2", "unpaired_electrons": 0, "carriers": "some spread over the cell", "unpaired_electrons_tried_in_either_method": [0], "starts": {"HSE06": 1, "r²SCAN": 23}, "largest_force_ev_per_angstrom": 0.019}]}